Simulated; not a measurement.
{"series": "Core levels after a step on several surfaces: first SiCl₄ binds at X–H and loses Cl as HCl; and in this step the grafted group loses Cl as HCl to another X–H", "what_changes": "the surface", "about": "These values are gathered from the members' own records, and the series may have further members that aren't given here. A pair of members is compared in the methods that have both. The methods disagree on it if two put it in opposite orders, each by more than any stated margin, and it's otherwise too close to tell if one is within that margin. Signs are counted likewise. A percentage is null where the mean size is within the margin. Agreement between methods doesn't show that they're right.", "quantities": [{"quantity": "Si 2p3/2 binding energy from the clean face's vacuum level, in eV", "methods_and_checks": ["Plane-wave PAW DFT in VASP 6.6.1, as the difference of total energies with and without a core hole, corrected on a surface for the hole's periodic images. Each functional takes the same structure, which r²SCAN+rVV10 in our DFT code relaxed, mostly from a learned potential's proposal. Each element's binding energies are tied to one measured line, so the functionals' agreement on their size shows little, and it's their changes between members that test them. The runs have a frozen core, and on our test molecules r²SCAN's 2p shifts of Al, Si, P and S were on average 6 to 7% larger than all-electron PySCF's, by up to 0.6 eV, and some metals' were off by as large a share or more. A small shift whose initial- and final-state parts nearly cancel can be off by a larger one. A member with unlike atoms of an element gives the sort that its note names. Unless the quantity names an element, that atom can be of another element from one member to the next, as the one that binds comes first. Outside metals each face has its own zero, its vacuum level, so a change of binding energy between faces includes that of their potentials, and spectra wouldn't show it as it stands. Members can differ in their site and coverage, and their own records have the known errors."], "members": [{"member": "amorphous InGaZnO₄ with 6.9 OH per nm²", "note": "2p3/2 of Si in Cl2Si, bonded to 2 Cl, and to 2 O of the surface; its sort is unchecked against measurements", "r²SCAN": 107.44, "HSE06": 107.55, "PBEsol": 107.18}, {"member": "amorphous SiO₂ with 4.1 OH per nm²", "note": "2p3/2 of Si in Cl2Si, bonded to 2 Cl, and to 2 O of the surface; its sort is unchecked against measurements", "r²SCAN": 109.53, "HSE06": 109.59, "PBEsol": 109.27}, {"member": "hydroxylated α-Al₂O₃(0001), with 15.3 bridging OH per nm²", "note": "2p3/2 of Si in Cl2Si, bonded to 2 Cl, and to 3 O of the surface; its sort is unchecked against measurements", "r²SCAN": 106.96, "HSE06": 107.02, "PBEsol": 106.73}, {"member": "α-cristobalite SiO₂(101) with 4.9 single silanols per nm²", "note": "2p3/2 of Si in Cl2Si, bonded to 2 Cl, and to 2 O of the surface; its sort is unchecked against measurements", "r²SCAN": 109.65, "HSE06": 109.72, "PBEsol": 109.4}, {"member": "β-Si₃N₄(0001) with 6.0 NH₂ and 6.0 NH per nm²", "note": "2p3/2 of Si in Cl2Si, bonded to 2 Cl, and to 2 N of the surface; its sort is unchecked against measurements", "r²SCAN": 106.41, "HSE06": 106.48, "PBEsol": 106.22}], "agreement": {"margin": 0.1, "all methods": {"on_each_member's_sign": {"agree": 5, "disagree": 0}, "on_each_pair's_order": {"agree": 10, "disagree": 0}}, "HSE06 against r²SCAN": {"on_each_member's_sign": {"agree": 5, "disagree": 0}, "on_each_pair's_order": {"agree": 10, "disagree": 0}, "mean_difference": 0.074, "mean_absolute_difference_as_percent_of_the_mean_size": 0.1, "mean_absolute_difference_in_changes_between_members_as_percent_of_their_mean_size": 1.2}, "PBEsol against r²SCAN": {"on_each_member's_sign": {"agree": 5, "disagree": 0}, "on_each_pair's_order": {"agree": 10, "disagree": 0}, "mean_difference": -0.238, "mean_absolute_difference_as_percent_of_the_mean_size": 0.2, "mean_absolute_difference_in_changes_between_members_as_percent_of_their_mean_size": 1.9}}}, {"quantity": "Cl 2p3/2 binding energy from the clean face's vacuum level, in eV", "methods_and_checks": ["Plane-wave PAW DFT in VASP 6.6.1, as the difference of total energies with and without a core hole, corrected on a surface for the hole's periodic images. Each functional takes the same structure, which r²SCAN+rVV10 in our DFT code relaxed, mostly from a learned potential's proposal. Each element's binding energies are tied to one measured line, so the functionals' agreement on their size shows little, and it's their changes between members that test them. The runs have a frozen core, and on our test molecules r²SCAN's 2p shifts of Al, Si, P and S were on average 6 to 7% larger than all-electron PySCF's, by up to 0.6 eV, and some metals' were off by as large a share or more. A small shift whose initial- and final-state parts nearly cancel can be off by a larger one. A member with unlike atoms of an element gives the sort that its note names. Unless the quantity names an element, that atom can be of another element from one member to the next, as the one that binds comes first. Outside metals each face has its own zero, its vacuum level, so a change of binding energy between faces includes that of their potentials, and spectra wouldn't show it as it stands. Members can differ in their site and coverage, and their own records have the known errors."], "members": [{"member": "amorphous InGaZnO₄ with 6.9 OH per nm²", "note": "2p3/2 of Cl in Cl2Si, bonded to Si; its sort is unchecked against measurements", "r²SCAN": 204.84, "HSE06": 204.89, "PBEsol": 204.77}, {"member": "amorphous SiO₂ with 4.1 OH per nm²", "note": "2p3/2 of Cl in Cl2Si, bonded to Si; its sort is unchecked against measurements", "r²SCAN": 206.16, "HSE06": 206.16, "PBEsol": 206.1}, {"member": "hydroxylated α-Al₂O₃(0001), with 15.3 bridging OH per nm²", "note": "2p3/2 of Cl in Cl2Si, bonded to Si; the mean of 1 at 202.64 and 1 at 203.40 in r²SCAN; its sort is unchecked against measurements", "r²SCAN": 203.02, "HSE06": 202.98, "PBEsol": 203.05}, {"member": "α-cristobalite SiO₂(101) with 4.9 single silanols per nm²", "note": "2p3/2 of Cl in Cl2Si, bonded to Si; its sort is unchecked against measurements", "r²SCAN": 206.45, "HSE06": 206.47, "PBEsol": 206.42}, {"member": "β-Si₃N₄(0001) with 6.0 NH₂ and 6.0 NH per nm²", "note": "2p3/2 of Cl in Cl2Si, bonded to Si; its sort is unchecked against measurements", "r²SCAN": 203.57, "HSE06": 203.55, "PBEsol": 203.56}], "agreement": {"margin": 0.1, "all methods": {"on_each_member's_sign": {"agree": 5, "disagree": 0}, "on_each_pair's_order": {"agree": 10, "disagree": 0}}, "HSE06 against r²SCAN": {"on_each_member's_sign": {"agree": 5, "disagree": 0}, "on_each_pair's_order": {"agree": 10, "disagree": 0}, "mean_difference": 0.002, "mean_absolute_difference_as_percent_of_the_mean_size": 0.0, "mean_absolute_difference_in_changes_between_members_as_percent_of_their_mean_size": 2.3}, "PBEsol against r²SCAN": {"on_each_member's_sign": {"agree": 5, "disagree": 0}, "on_each_pair's_order": {"agree": 10, "disagree": 0}, "mean_difference": -0.028, "mean_absolute_difference_as_percent_of_the_mean_size": 0.0, "mean_absolute_difference_in_changes_between_members_as_percent_of_their_mean_size": 2.6}}}, {"quantity": "shift from the substrate's own line, of a surface atom that the species has changed, in eV", "methods_and_checks": ["Plane-wave PAW DFT in VASP 6.6.1, as the difference of total energies with and without a core hole, corrected on a surface for the hole's periodic images. Each functional takes the same structure, which r²SCAN+rVV10 in our DFT code relaxed, mostly from a learned potential's proposal. Each element's binding energies are tied to one measured line, so the functionals' agreement on their size shows little, and it's their changes between members that test them. The runs have a frozen core, and on our test molecules r²SCAN's 2p shifts of Al, Si, P and S were on average 6 to 7% larger than all-electron PySCF's, by up to 0.6 eV, and some metals' were off by as large a share or more. A small shift whose initial- and final-state parts nearly cancel can be off by a larger one. A member with unlike atoms of an element gives the sort that its note names. Unless the quantity names an element, that atom can be of another element from one member to the next, as the one that binds comes first. Outside metals each face has its own zero, its vacuum level, so a change of binding energy between faces includes that of their potentials, and spectra wouldn't show it as it stands. Members can differ in their site and coverage, and their own records have the known errors."], "members": [{"member": "amorphous InGaZnO₄ with 6.9 OH per nm²", "note": "1s of surface O bonded to Ga, and to Si of the species; its sort is unchecked against measurements", "r²SCAN": 1.5, "HSE06": 1.53, "PBEsol": 1.39}, {"member": "amorphous SiO₂ with 4.1 OH per nm²", "note": "1s of surface O bonded to Si, and to Si of the species; its sort is unchecked against measurements", "r²SCAN": 0.34, "HSE06": 0.37, "PBEsol": 0.36}, {"member": "hydroxylated α-Al₂O₃(0001), with 15.3 bridging OH per nm²", "note": "1s of surface O bonded to 2 Al, and to Si of the species; its sort is unchecked against measurements", "r²SCAN": 0.71, "HSE06": 0.71, "PBEsol": 0.67}, {"member": "α-cristobalite SiO₂(101) with 4.9 single silanols per nm²", "note": "1s of surface O bonded to Si, and to Si of the species; its sort is unchecked against measurements", "r²SCAN": 0.59, "HSE06": 0.6, "PBEsol": 0.6}, {"member": "β-Si₃N₄(0001) with 6.0 NH₂ and 6.0 NH per nm²", "note": "1s of surface N bonded to H and Si, and to Si of the species; its sort is unchecked against measurements", "r²SCAN": 1.49, "HSE06": 1.48, "PBEsol": 1.41}], "agreement": {"margin": 0.1, "all methods": {"on_each_member's_sign": {"agree": 5, "disagree": 0}, "on_each_pair's_order": {"agree": 8, "disagree": 0, "too_close_to_tell": 2}}, "HSE06 against r²SCAN": {"on_each_member's_sign": {"agree": 5, "disagree": 0}, "on_each_pair's_order": {"agree": 9, "disagree": 0, "too_close_to_tell": 1}, "mean_difference": 0.012, "mean_absolute_difference_as_percent_of_the_mean_size": 1.7, "mean_absolute_difference_in_changes_between_members_as_percent_of_their_mean_size": 3.4}, "PBEsol against r²SCAN": {"on_each_member's_sign": {"agree": 5, "disagree": 0}, "on_each_pair's_order": {"agree": 8, "disagree": 0, "too_close_to_tell": 2}, "mean_difference": -0.04, "mean_absolute_difference_as_percent_of_the_mean_size": 5.6, "mean_absolute_difference_in_changes_between_members_as_percent_of_their_mean_size": 10.9}}}]}